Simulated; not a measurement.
{"formula": "Cs2SiTe2S", "space_group": "C2/m", "property": "electric field gradients and quadrupole couplings", "method": {"name": "r²SCAN+rVV10", "program": "dft", "known_error": "In our tests on 74 crystals, 83 quadrupole couplings of various elements lay typically 10% from the measured ones, and within 25% four times in five, though small ones can be far off."}, "notes": ["The gradients are for atoms at rest. Vzz is the tensor's principal value of largest size. A coupling is the size of eQVzz/h, for the isotope's tabulated quadrupole moment Q (Stone, IAEA, INDC(NDS)-0833, 2021). A site's number counts its element's sites in the structure's order.", "Spin–orbit coupling is left out, which can move the gradients at and beside Te. In our tests it moved some heavy elements' by next to nothing, and Bi's in Bi₂Se₃ by over half.", "The remaining notes are on the crystal's structure and ground state.", "The gap in r²SCAN+rVV10 is typically 20 to 30% too narrow, by our tests.", "With spin–orbit coupling a gap in r²SCAN+rVV10 is usually too narrow, so it needn't be nearer the real one than the gap without."], "caution": "Some of these results are doubtful; see the notes after them.", "values": {"sites": {"Cs1": {"Vzz_1e21_V_per_m2": 6.44, "asymmetry": 0.76, "isotope": "133Cs", "quadrupole_coupling_size_MHz": 0.534, "highest_NQR_line_MHz": 0.107}, "Cs2": {"Vzz_1e21_V_per_m2": 5.01, "asymmetry": 0.96, "isotope": "133Cs", "quadrupole_coupling_size_MHz": 0.415, "highest_NQR_line_MHz": 0.08}, "Si": {"Vzz_1e21_V_per_m2": -2.4, "asymmetry": 0.92}, "Te1": {"Vzz_1e21_V_per_m2": 51.0, "asymmetry": 0.12}, "Te2": {"Vzz_1e21_V_per_m2": 53.5, "asymmetry": 0.07}, "S": {"Vzz_1e21_V_per_m2": -13.1, "asymmetry": 0.51, "Vzz_axis": "at 90° to its shortest bond (to Si)", "isotope": "33S", "quadrupole_coupling_size_MHz": 22.0, "highest_NQR_line_MHz": 11.5}}}, "structure": {"cell": {"a": 14.956, "b": 7.602, "c": 10.806, "beta": 127.55}, "sites": [["Cs", "4i", 0.0794, 0, 0.3371], ["Cs", "4i", 0.2755, 0, 0.1712], ["Si", "4i", 0.397, 0, 0.8333], ["Te", "4i", 0.2069, 0, 0.7638], ["Te", "4i", 0.4046, 0, 0.6128], ["S", "4g", 0, 0.2864, 0]], "relaxed_in": "r²SCAN+rVV10", "starting_structure": "a calculated one from the Open Quantum Materials Database"}, "ground_state": {"method": "r²SCAN+rVV10", "program": "dft", "energy_above_hull_meV_per_atom": 0, "magnetic_order": "none"}, "notes_on_the_results": {"notes": ["By Löwdin's projections, S's p orbital along the axis of Vzz holds 1.79 electrons, and the two across it 1.41 each on average. These counts move charge from anions to cations, so they compare only between sites with like neighbours, and to about 0.03 electron. In our tests such counts followed large changes of a gradient, but not always those of about 10%.", "Where the asymmetry is near 1, Vzz's sign and axis say little."]}, "run_times": {"this_property": ["r²SCAN+rVV10 single point with electric field gradients (12 atoms, 96 k-points): 6 s on 16 vCPUs (AMD EPYC).", "r²SCAN+rVV10 single point (12 atoms, 96 k-points): 20 s on 16 vCPUs (Intel Xeon).", "Together these used 6.9 vCPU-minutes."]}}